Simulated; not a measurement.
{"formula": "AuCl3", "space_group": "P2_1/c", "property": "relaxed structure and ground state", "method": {"name": "BLYP", "program": "dft", "in_general": "The crystal is relaxed with density functional theory in a plane-wave PAW code, using BLYP, a GGA functional, with spin. DFT starts from a learned potential's guess (PET-MAD or PET-OMat) where that lies near the starting structure, and from the starting structure too where the guess goes far. A few collinear magnetic orders are tried wherever a moment survives, and the relaxation keeps the starting symmetry unless such an order lowers it. All this is at 0 K, for perfectly ordered crystals, without zero-point energy, spin–orbit coupling, a Hubbard U or long-range dispersion forces."}, "caution": "Some of these results are doubtful; see the notes after them.", "values": {"volume_Å3_per_atom": 100.65, "density_g_per_cm3": 1.25, "formation_energy_eV_per_atom": -0.351, "band_gap_eV": 1.43, "least_direct_gap_eV": 1.43, "magnetic_order": "none"}, "structure": {"cell": {"a": 11.381, "b": 13.27, "c": 11.865, "beta": 116.01}, "sites": [["Au", "4e", 0.0003, 0.0866, 0.1156], ["Cl", "4e", 0.161, 0.6641, 0.3486], ["Cl", "4e", 0.1599, -0.0001, 0.0671], ["Cl", "4e", 0.162, 0.1638, 0.2869]], "relaxed_in": "BLYP", "starting_structure": "a measured one from the Crystallography Open Database", "before_relaxation": {"space_group": "P2_1/c", "cell": {"a": 6.57, "b": 11.04, "c": 6.44, "beta": 113.3}, "sites": [["Au", "4e", 0.0415, 0.0868, 0.2337], ["Cl", "4e", 0.18, 0.662, 0.105], ["Cl", "4e", 0.258, 0.003, 0.059], ["Cl", "4e", 0.335, 0.169, 0.509]]}}, "measured": ["The calculation began from the structure of COD 2310075 (Clark et al., Acta Crystallographica, 1958, doi:10.1107/S0365110X58000694)."], "notes_on_the_results": {"notes": ["Relaxed AuCl₃: space group P2_1/c, 16 atoms in the primitive cell, 100.65 Å³ per atom, 1.25 g/cm³", "Neighbours: Au has 4 Cl (2 at 2.30 and 2 at 2.42 Å) [AuCl₄ square, angles 85 to 92°]. Cl1 has 1 Au at 2.30 Å. Cl2 has 2 Au at 2.42 Å (95° apart). Cl3 has 1 Au at 2.30 Å. The shortest Au–Au distance is 3.58 Å.", "The strongest bonds, judged by their lengths, form separate Au₂Cl₆ groups, and the shortest contact between those is Cl–Cl at 5.57 Å.", "DFT ends in this structure both from the starting structure and from a learned potential's guess.", "Formation energy: −0.351 eV per atom, from fcc Au (space group Fm-3m) and Cl₂ molecules.", "Magnetism: no moments survive from a start with parallel spins.", "Band gap (BLYP): 1.43 eV, direct, at Γ. The valence bands are as high at the zone-boundary point k = (0.5, 0, 0), to within 0.01 eV. Here k is in the reciprocal axes of the conventional cell."], "on_the_method": {"caveats": ["Its layers, chains or molecules are all but unbound in this functional, so its volume probably depends on where the relaxation stopped."]}}, "run_times": {"this_calculation": ["BLYP single point, 2 runs (16 atoms, spin-polarised): 13 s (20 k-points) and 14 s (24 k-points) on 4 vCPUs (AMD EPYC).", "BLYP relaxation, 3 runs (16 atoms): from 17 s (4 k-points, 2 steps) to 3.2 min (20 k-points, 26 steps) on 4 vCPUs (AMD EPYC), summing to 4.8 min.", "BLYP relaxation, 4 runs (16 atoms): from 10 s (8 k-points, 2 steps) to 50 s (36 k-points, 2 steps) on 16 vCPUs, summing to 1.9 min.", "BLYP single point with band energies, 2 runs (16 atoms, 8 k-points): 12 s (bands at 21 k-points) and 41 s (bands at 33 k-points) on 16 vCPUs.", "Together these used 65 vCPU-minutes."]}}